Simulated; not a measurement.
{"formula": "LaYMn4Si4", "space_group": "P4/mmm", "property": "magnetic ground state among collinear orders", "method": {"name": "r²SCAN", "program": "dft", "known_error": "On metals of V to Ni other than oxides and halides in our tests, it told rightly whether a magnet has a net moment or is an antiferromagnet in 82 of 96, made strong magnets' net moments 14% too large on average, and gave moments to 13 of 22 that have no magnetic order. Its competing phases and elements may have used any of our builds. Put on one zero, their energies agreed within 0.13 meV per atom in nine of ten, but about one magnetic run in fifty ended in another state."}, "notes": ["The moments are spins alone, and a site's is that within a sphere whose radius is about 0.4 of its atom's shortest bond.", "Plain r²SCAN's moments in the antiferromagnetic metals that we tested were about right where the measured ones are large, but 1 to 2 μB too high where those are about 2 μB or less. Plain r²SCAN also gives moments, small or large, to many metals that have no magnetic order.", "r²SCAN's large moments on Mn made several metals' volumes over 5% too large in our tests."], "caution": "Some of these results are doubtful; see the notes after them.", "values": {"magnetic_order": "antiferromagnetic", "kind_of_order_is_decided_in_this_method": true, "net_moment_μB_per_formula_unit": 0.0, "site_moments_μB": {"Mn": [3.39, -3.39]}, "list_of_orders": [{"order": "the ground state's order (spins opposed in all of the Mn–Mn pairs at 2.89 Å, all at 5.13 Å and none at 5.43 Å)", "energy_meV_per_magnetic_atom": -112}, {"order": "spins opposed in all of the Mn–Mn pairs at 2.89 Å, all at 5.13 Å and all at 5.43 Å", "energy_meV_per_magnetic_atom": -98}, {"order": "spins opposed in all of the Mn–Mn pairs at 2.89 Å, none at 5.13 Å and none at 5.43 Å", "energy_meV_per_magnetic_atom": -59}, {"order": "parallel spins", "energy_meV_per_magnetic_atom": 0}]}, "structure": {"cell": {"a": 4.09, "c": 10.56}, "sites": [["La", "1a", 0, 0, 0], ["Y", "1d", 0.5, 0.5, 0.5], ["Mn", "4i", 0, 0.5, 0.2571], ["Si", "2g", 0, 0, 0.3867], ["Si", "2h", 0.5, 0.5, 0.1218]], "relaxed_in": "r²SCAN", "starting_structure": "a calculated one from the Materials Project"}, "ground_state": {"method": "r²SCAN", "program": "dft", "energy_above_hull_meV_per_atom": 4}, "notes_on_the_results": {"notes": ["By their coarse meshes of k-points, the list's energies can be several meV off.", "Spins are opposed in all of the Mn–Mn pairs at 2.89 Å and in none at 4.09 Å.", "This is the lowest state found from 26 collinear starts. The list's distances and energies, per Mn, are from rougher runs with fewer k-points, on one structure close to the final one. With the two compared states relaxed and with the full k-points, this state lies 106 meV per Mn below parallel spins. The list leaves out further states, from +18.3 up."]}}